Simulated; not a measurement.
{"formula": "GaAs", "crystal": "GaAs", "space_group": "F-43m", "property": "how much a point defect lowers the lattice thermal conductivity", "of": {"defect": "K on Ga's site", "site": "4a (0, 0, 0)", "charge": -2, "unpaired_electrons": 0, "guest's_distance_from_that_site_in_r²SCAN_Å": 0.87, "masses_amu": {"K": 39.1, "Ga": 69.7}, "1e20_per_cm3_as_percent_of_the_atoms": 0.23}, "series": ["Defects on Ga's site in GaAs, at a charge of −2, as scatterers of heat", "K on Ga's site in GaAs, at each charge, as a scatterer of heat", "K on Ga's site in different crystals, at a charge of −2, as a scatterer of heat"], "method": {"programs": "VASP 6.6.1 for the forces, phono3py 4.13 for three-phonon scattering and the Boltzmann equation, FourPhonon 1.3 for four-phonon scattering, and our own scripts for the sum over the three lowest branches, isotope scattering (by Tamura's formula), relaxations, force constants and T-matrix", "steps": ["The defect's spin and starting structure were taken from a separate search of ours in VASP, among several structures. By that search's energies in r²SCAN, set against HSE06's band edges, this is its stable charge for Fermi levels from 0.78 to 1.36 eV above the valence-band top, in a gap of 1.36 eV.", "It was relaxed in r²SCAN in supercells of 64 and 216 sites, and from r²SCAN's structure in HSE06 and in PBEsol in 64, each at that method's own lattice constants, in a uniform background charge. Since one k-point can distort a defect in the small supercell, r²SCAN relaxed it there with 4 symmetric ones, and the force that one alone then leaves was taken out of the other two methods' relaxations. Its distances and stretching constants are given for the large supercell in r²SCAN, and for the small one in the other two.", "In each of those, force constants were calculated for the guest and its first neighbours, and for any far-moved or spin-bearing atoms and their neighbours, by moves of ±0.02 Å, with symmetry used for equivalent atoms. In r²SCAN's small supercell that was done for the nearest 17 atoms, out to about the second neighbours, and every method takes the outer ones' part from there. HSE06 and PBEsol take the change from the small supercell to the large one from r²SCAN. Further out, to about 11 Å, the change in the force constants comes from the defect's strain and the pure crystal's third-order constants.", "Each phonon's rate of scattering is the T-matrix's, which holds to all orders for one defect in an endless crystal (after Mingo and others, 2010). It's averaged over the defect's orientations, multiplied by the concentration, and added to the phonon's other rates. A rate that is given for a frequency is a weighted mean over the phonons within about 12% of it, each scaled to it as the fourth power (or within about 20% and as the square, for the pure crystal's). So near a sharp resonance it can be far from the rate at that very frequency. Mass and bonds interfere, so their separate parts don't add up to the whole. A resonance here is a frequency at which one scattering channel's phase shift rises through an odd multiple of π/2, where that channel scatters as strongly as it can. It may be sharp or very broad, and is counted only if the shift goes on by at least 0.1π before it falls back. The shifts are found with the crystal's spectrum smoothed over about 0.2% of its highest frequency, so a resonance that needs a sharper feature of that spectrum, such as a flat band's edge, isn't counted. In 200 tests on coarser grids of frequencies and wavevectors, 96% gave the same result within 3%. In the others the lowest resonance moved by up to 60%, or was found on only one grid.", "The pure crystal was relaxed in each method, at 0 K and with no thermal expansion. HSE06's was relaxed in r²SCAN with the hybrid's change in the forces and stress added, as found in a supercell of 64 atoms.", "Its harmonic force constants come from moving each atom by ±0.02 Å, in r²SCAN in a supercell of 216 atoms. HSE06's and PBEsol's are those, plus the method's own difference from r²SCAN in 64 atoms. Each supercell has one k-point, away from Γ, and a cutoff of 420 eV. The host's Ga has its d shell in the PAW core. The dipoles' long-range part has VASP's Born charges in PBEsol, and the electronic permittivity in r²SCAN from our DFT code. It's multiplied by 1.01 in HSE06 and 0.88 in PBEsol, as fitted to their distant force constants.", "Its third- and fourth-order constants were fitted to the forces in small, randomly shaken supercells, in r²SCAN and in PBEsol. HSE06 has no fit of its own. It takes r²SCAN's, with the third order multiplied by 1.03, the ratio of the two methods' cubic forces in one shaken supercell.", "The conductivity is the lattice's alone, with three-phonon, four-phonon and natural isotope scattering, and is a mean over directions unless one is named. Relaxation times were summed over a mesh of 29,791 wavevectors, except in the three lowest branches, which our own script summed over 6,000 distinct ones that crowd towards Γ. There the three- and four-phonon rates are interpolated, with the three-phonon ones near Γ calculated on meshes two and four times as fine. For longer waves than were calculated, both are taken to fall as the square of the frequency. What the full solution of the Boltzmann equation adds to the relaxation times' result was taken from a mesh of 9,261 wavevectors, and the tunnelling between branches was added."], "known_error": "This method missed our pass mark against measurements at 300 K. For 11 impurities that give few free carriers, r²SCAN's added thermal resistivity is typically off by a factor of 1.6, either way, where the mark was 1.5. The worst three are off by 2.5 to 3, and the conductivity itself typically by 22%. Of 21 pairs of their samples that differ clearly, 15 are in the right order. A twelfth impurity gave no result. It's much worse for dopants that give free carriers. For five in Si, 3C-SiC and GaN, the measured added resistivity is typically four times r²SCAN's, and can be far more, probably because the carriers' own scattering is left out. So these values aren't those of a crystal with that many free carriers. The change in the force constants is cut off beyond the nearest atoms, in every method alike. Against r²SCAN's own forces for a frozen sound wave, on ten dopants, that put the bonds' part of the scattering off by about 10% in the middle of the acoustic band, and by a typical factor of 1.5 (2.7 at worst) at the lowest frequencies tested, either way. Against published calculations of 12 defects, r²SCAN's added resistivity is within 40% for nine. For three shallow dopants it's about two to four times smaller than theirs, which we haven't explained."}, "results": {"r²SCAN": {"mean_conductivity_at_300_K_without_free_carriers_W_per_m_K": {"pure": 43.2, "1e17 per cm³": 42.9, "1e18 per cm³": 41.0, "1e19 per cm³": 32.2, "1e20 per cm³": 16.3, "1e21 per cm³": 6.14}, "defects_per_cm3_that_lower_it_by": {"a tenth": 2.4e+18, "half": 4.6e+19}, "with_1e20_defects_per_cm3": {"fall_at_300_K_percent": 62, "added_thermal_resistivity_at_300_K_m_K_per_kW": 38, "conductivity_at_300_K_with_part_of_the_scattering_W_per_m_K": {"the change of mass alone": 39.9, "the change of the bonds alone": 16.3}, "other_conductivities_W_per_m_K": {"at 200 K": {"pure": 70.5, "with_defects": 21.6}, "at 400 K": {"pure": 30.7, "with_defects": 13.3}, "at 600 K": {"pure": 19.0, "with_defects": 9.89}, "with boundaries that limit free paths to 20 nm, at 300 K": {"pure": 7.19, "with_defects": 4.74}, "with boundaries that limit free paths to 100 nm, at 300 K": {"pure": 16.6, "with_defects": 7.86}, "with boundaries that limit free paths to 1000 nm, at 300 K": {"pure": 31.2, "with_defects": 10.9}}, "below_which_half_of_the_heat_is_carried_by_relaxation_times_at_300_K": {"frequency_THz": {"pure": 1.8}, "free_path_nm": {"pure": 190}}, "mean_scattering_rates_of_phonons_at_300_K_per_ns": {"0.5 THz": {"by_the_defects": 0.31, "by_their_mass_alone": 0.0021, "by_their_bonds_alone": 0.33, "in_the_pure_crystal": 2.2}, "1 THz": {"by_the_defects": 44, "by_their_mass_alone": 0.039, "by_their_bonds_alone": 250, "in_the_pure_crystal": 4.8}, "1.5 THz": {"by_the_defects": 63, "by_their_mass_alone": 0.27, "by_their_bonds_alone": 54, "in_the_pure_crystal": 9.0}, "2 THz": {"by_the_defects": 100, "by_their_mass_alone": 1.8, "by_their_bonds_alone": 100, "in_the_pure_crystal": 30}, "3 THz": {"by_the_defects": 77, "by_their_mass_alone": 11, "by_their_bonds_alone": 77, "in_the_pure_crystal": 49}, "4 THz": {"by_the_defects": 22, "by_their_mass_alone": 1.9, "by_their_bonds_alone": 36, "in_the_pure_crystal": 85}}}, "lowest_resonance": {"frequency_THz": 1.2}, "the_guest's_neighbours": [{"to": "1 As", "distance_Å": 2.9, "stretching_constant_eV_per_Å2": 4.2}, {"to": "3 As", "distance_Å": 2.93, "stretching_constant_eV_per_Å2": 3.5}], "Ga's_neighbours_in_the_pure_crystal": [{"to": "4 As", "distance_Å": 2.46, "stretching_constant_eV_per_Å2": 5.9}], "principal_stiffnesses_against_moving_that_atom_alone_eV_per_Å2": {"K": [2.9, 2.9, 8.5], "Ga in the pure crystal": [9.6, 9.6, 9.6]}}, "HSE06": {"mean_conductivity_at_300_K_without_free_carriers_W_per_m_K": {"pure": 46.9, "1e17 per cm³": 46.6, "1e18 per cm³": 44.6, "1e19 per cm³": 34.9, "1e20 per cm³": 17.9, "1e21 per cm³": 6.89}, "defects_per_cm3_that_lower_it_by": {"a tenth": 2.4e+18, "half": 4.7e+19}, "with_1e20_defects_per_cm3": {"fall_at_300_K_percent": 62, "added_thermal_resistivity_at_300_K_m_K_per_kW": 34, "conductivity_at_300_K_with_part_of_the_scattering_W_per_m_K": {"the change of mass alone": 43.3, "the change of the bonds alone": 17.7}, "other_conductivities_W_per_m_K": {"at 200 K": {"pure": 76.5, "with_defects": 23.9}, "at 400 K": {"pure": 33.4, "with_defects": 14.6}, "at 600 K": {"pure": 20.8, "with_defects": 10.8}, "with boundaries that limit free paths to 20 nm, at 300 K": {"pure": 7.42, "with_defects": 4.87}, "with boundaries that limit free paths to 100 nm, at 300 K": {"pure": 17.3, "with_defects": 8.13}, "with boundaries that limit free paths to 1000 nm, at 300 K": {"pure": 33.3, "with_defects": 11.6}}, "below_which_half_of_the_heat_is_carried_by_relaxation_times_at_300_K": {"frequency_THz": {"pure": 1.8}, "free_path_nm": {"pure": 220}}, "mean_scattering_rates_of_phonons_at_300_K_per_ns": {"0.5 THz": {"by_the_defects": 0.22, "by_their_mass_alone": 0.002, "by_their_bonds_alone": 0.23, "in_the_pure_crystal": 1.9}, "1 THz": {"by_the_defects": 12, "by_their_mass_alone": 0.037, "by_their_bonds_alone": 45}, "1.5 THz": {"by_the_defects": 86, "by_their_mass_alone": 0.25, "by_their_bonds_alone": 54, "in_the_pure_crystal": 7.9}, "2 THz": {"by_the_defects": 110, "by_their_mass_alone": 1.6, "by_their_bonds_alone": 110, "in_the_pure_crystal": 27}, "3 THz": {"by_the_defects": 78, "by_their_mass_alone": 11, "by_their_bonds_alone": 78, "in_the_pure_crystal": 50}, "4 THz": {"by_the_defects": 21, "by_their_mass_alone": 2.0, "by_their_bonds_alone": 32, "in_the_pure_crystal": 70}}}, "lowest_resonance": {"frequency_THz": 1.3}, "the_guest's_neighbours": [{"to": "1 As"}, {"to": "3 As", "distance_Å": 2.91, "stretching_constant_eV_per_Å2": 3.7}], "Ga's_neighbours_in_the_pure_crystal": [{"to": "4 As", "distance_Å": 2.45, "stretching_constant_eV_per_Å2": 6.1}], "principal_stiffnesses_against_moving_that_atom_alone_eV_per_Å2": {"K": [3.0, 3.0, 8.3], "Ga in the pure crystal": [10.0, 10.0, 10.0]}}, "PBEsol": {"mean_conductivity_at_300_K_without_free_carriers_W_per_m_K": {"pure": 36.9, "1e17 per cm³": 36.7, "1e18 per cm³": 35.0, "1e19 per cm³": 27.0, "1e20 per cm³": 13.9, "1e21 per cm³": 5.4}, "defects_per_cm3_that_lower_it_by": {"a tenth": 2.2e+18, "half": 4.4e+19}, "with_1e20_defects_per_cm3": {"fall_at_300_K_percent": 62, "added_thermal_resistivity_at_300_K_m_K_per_kW": 45, "conductivity_at_300_K_with_part_of_the_scattering_W_per_m_K": {"the change of mass alone": 34.8, "the change of the bonds alone": 13.8}, "other_conductivities_W_per_m_K": {"at 200 K": {"pure": 61.0, "with_defects": 18.6}, "at 400 K": {"pure": 26.2, "with_defects": 11.3}, "at 600 K": {"pure": 16.1, "with_defects": 8.27}, "with boundaries that limit free paths to 20 nm, at 300 K": {"pure": 6.14, "with_defects": 4.07}, "with boundaries that limit free paths to 100 nm, at 300 K": {"pure": 13.6, "with_defects": 6.45}, "with boundaries that limit free paths to 1000 nm, at 300 K": {"pure": 25.8, "with_defects": 8.78}}, "below_which_half_of_the_heat_is_carried_by_relaxation_times_at_300_K": {"frequency_THz": {"pure": 1.6}, "free_path_nm": {"pure": 250}}, "mean_scattering_rates_of_phonons_at_300_K_per_ns": {"0.5 THz": {"by_the_defects": 0.46, "by_their_mass_alone": 0.0026, "by_their_bonds_alone": 0.52, "in_the_pure_crystal": 1.9}, "1 THz": {"by_the_defects": 240, "by_their_mass_alone": 0.05, "by_their_bonds_alone": 160, "in_the_pure_crystal": 5.0}, "1.5 THz": {"by_the_defects": 90, "by_their_mass_alone": 0.41, "by_their_bonds_alone": 90, "in_the_pure_crystal": 11}, "2 THz": {"by_the_defects": 91, "by_their_mass_alone": 2.9, "by_their_bonds_alone": 90, "in_the_pure_crystal": 44}, "3 THz": {"by_the_defects": 75, "by_their_mass_alone": 14, "by_their_bonds_alone": 75, "in_the_pure_crystal": 70}, "4 THz": {"by_the_defects": 50, "by_their_mass_alone": 1.9, "by_their_bonds_alone": 120, "in_the_pure_crystal": 130}}}, "lowest_resonance": {"frequency_THz": 1.0}, "the_guest's_neighbours": [{"to": "1 As"}, {"to": "3 As", "distance_Å": 2.91, "stretching_constant_eV_per_Å2": 3.4}], "Ga's_neighbours_in_the_pure_crystal": [{"to": "4 As", "distance_Å": 2.46, "stretching_constant_eV_per_Å2": 5.9}], "principal_stiffnesses_against_moving_that_atom_alone_eV_per_Å2": {"K": [2.5, 2.5, 7.9], "Ga in the pure crystal": [9.3, 9.3, 9.3]}}}, "structure": {"host": {"cell_in_Å": {"r²SCAN": {"a": 5.672}, "HSE06": {"a": 5.667}, "PBEsol": {"a": 5.683}}, "sites_in_r²SCAN": [["Ga", "4a", 0.0, 0.0, 0.0], ["As", "4c", 0.25, 0.25, 0.25]], "starting_structure": "a measured one from the Crystallography Open Database"}, "the_guest's_place_in_r²SCAN_as_fractions_of_the_cell": [0.911, 0.911, 0.089], "nearby_atoms_in_r²SCAN_in_Å_from_the_guest_with_x_along_a_and_y_in_the_plane_of_a_and_b": [["K", 0.0, 0.0, 0.0], ["As", -1.67, -1.67, 1.67], ["As", 1.97, 1.97, 0.89], ["As", -0.9, 1.97, -1.97], ["As", 1.97, -0.89, -1.97], ["Ga", -2.42, -2.41, -0.51], ["Ga", 0.51, -2.41, 2.41], ["Ga", -2.42, 0.51, 2.41], ["Ga", -2.3, 0.6, -3.35], ["Ga", 3.35, 0.6, 2.3], ["Ga", 3.35, -2.3, -0.6], ["Ga", 0.6, -2.3, -3.35], ["Ga", -2.3, 3.35, -0.6], ["Ga", 0.6, 3.35, 2.3], ["As", -3.72, -0.89, -1.94], ["As", 1.94, -0.89, 3.72], ["As", 1.94, -3.72, 0.89], ["As", -0.89, -3.72, -1.94], ["As", -3.72, 1.94, 0.89], ["As", -0.89, 1.94, 3.72]]}, "notes": {"on all the methods": ["These values are for this defect alone, spread at random, with no clusters or precipitates. The higher concentrations may be far more than the crystal can dissolve.", "A charged defect comes with free carriers or with other defects that balance its charge, and their own scattering is left out, as is any heat that carriers conduct. For a shallow dopant, the free carriers can scatter more than the dopant does.", "The charge's pull on the ions is included only within the supercell. In 16 tests in r²SCAN, carrying it on to 11 Å by Coulomb's law typically raised the added resistivity by about 10% (from −4 to +21%), so it's probably a little low here, unless other charges screen that pull. The rates at the lowest frequencies typically rose by half, and at most nearly threefold, while some others fell. In 56 more tests it moved the lowest resonance by over 10% in about a tenth, and at most by a factor of two.", "In r²SCAN the guest has moved 0.9 Å off the site of the Ga that it replaces, so it isn't a plain substitution.", "Spin–orbit coupling is left out.", "In r²SCAN, the added resistivity at 1e20 per cm³ changes by 1.3% without the finest mesh of wavevectors, by relaxation times, and by 6.1% if the second neighbours' own force constants come from the strain alone.", "In the small supercell, one k-point leaves a force of up to 0.10 eV/Å in r²SCAN on the structure that was relaxed with several. So the defect feels its periodic images strongly there, and the other methods' differences from r²SCAN are less sure.", "The pure crystal's own force constants and scattering rates were calculated once beforehand, in 113 core-hours, which the runs below leave out.", "VASP prints its BRMIX warning once in a charged cell's first, rough run, since that starts from neutral atoms' density. That one is harmless."], "on r²SCAN": ["The guest is held so loosely that it would move by 0.21 Å (root mean square) along its softest direction at 300 K, against 0.09 Å in the pure crystal. Harmonic force constants describe that poorly, so these values are rough."], "on HSE06": ["The guest is held so loosely that it would move by 0.20 Å (root mean square) along its softest direction at 300 K, against 0.09 Å in the pure crystal. Harmonic force constants describe that poorly, so these values are rough."], "on PBEsol": ["The guest is held so loosely that it would move by 0.24 Å (root mean square) along its softest direction at 300 K, against 0.10 Å in the pure crystal. Harmonic force constants describe that poorly, so these values are rough.", "Left free, it lost some of the symmetry of r²SCAN's structure in the small supercell, but gained under 1 meV by that. The single k-point lacks that symmetry too and is the likely cause, so it was relaxed again with the symmetry held, and that is the structure used."]}, "run_times": ["r²SCAN relaxation in VASP, 2 runs (64 to 216 atoms): 849 to 1,208 s each on 32 vCPUs (AMD EPYC, Intel Xeon).", "r²SCAN relaxation in VASP (64 atoms): 66 s on 16 vCPUs (AMD EPYC).", "r²SCAN force constants in VASP (64 atoms): 1,361 s on 16 vCPUs (AMD EPYC).", "the change in the force constants, and the supercell's stability, 4 runs: 1 to 2 s each on 4 vCPUs (AMD EPYC, Intel Xeon).", "r²SCAN force constants in VASP, 4 runs (216 atoms): 1,199 to 1,275 s each on 32 vCPUs (AMD EPYC, Intel Xeon).", "the T-matrix, and the Boltzmann equation in phono3py, 3 runs: 404 to 477 s each on 16 vCPUs (AMD EPYC).", "the scattering's phase shifts, for any resonances, 3 runs: 65 to 101 s each on 16 vCPUs (AMD EPYC).", "HSE06 relaxation in VASP (64 atoms): 417 s on 16 vCPUs (AMD EPYC).", "HSE06 force constants in VASP (64 atoms): 2,544 s on 16 vCPUs (AMD EPYC).", "PBEsol relaxation in VASP, 2 runs (64 atoms): 118 to 124 s each on 16 vCPUs (AMD EPYC, Intel Xeon).", "PBEsol force constants in VASP (64 atoms): 266 s on 16 vCPUs (AMD EPYC)."]}